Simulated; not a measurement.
{"formula": "FeAsO4", "space_group": "Pmn2_1", "property": "magnetic ground state among collinear orders", "method": {"name": "r²SCAN+U (U = 2.5 eV on Fe)", "program": "dft", "known_error": "On oxides and halides with a U in our tests, it told rightly whether a magnet has a net moment or is an antiferromagnet in 158 of 184, missed measured ordered moments by 0.3 μB on average, and gave an order to 10 of 11 that really have none. Its competing phases and elements may have used any of our builds. Put on one zero, their energies agreed within 0.13 meV per atom in nine of ten, but about one magnetic run in fifty ended in another state."}, "notes": ["The moments are spins alone, and a site's is that within a sphere whose radius is about 0.4 of its atom's shortest bond.", "A label such as O1 counts that element's sites, in the structure's order.", "In our tests on oxides, the gap in r²SCAN with a U missed measured ones by 0.5 eV on average, and was about as often too wide as too narrow."], "caution": "Some of these results are doubtful; see the notes after them.", "values": {"magnetic_order": "antiferromagnetic", "kind_of_order_is_decided_in_this_method": true, "net_moment_μB_per_formula_unit": 0.0, "site_moments_μB": {"Fe": [3.99, -3.99], "O1": [0.08, -0.08], "O2": [0.07, -0.07], "O3": [0.04, -0.04]}, "list_of_orders": [{"order": "the ground state's order (spins opposed in all of the Fe–Fe pairs at 3.77 Å, all at 4.89 Å and none at 5.81 Å)", "energy_meV_per_magnetic_atom": -65}, {"order": "spins opposed in all of the Fe–Fe pairs at 3.77 Å, none at 4.89 Å and none at 5.81 Å", "energy_meV_per_magnetic_atom": -61}, {"order": "spins opposed in half of the Fe–Fe pairs at 3.77 Å, none at 4.89 Å and all at 5.81 Å", "energy_meV_per_magnetic_atom": -46}, {"order": "spins opposed in half of the Fe–Fe pairs at 3.77 Å, all at 4.89 Å and all at 5.81 Å", "energy_meV_per_magnetic_atom": -45}, {"order": "parallel spins", "energy_meV_per_magnetic_atom": 0}]}, "structure": {"cell": {"a": 5.799, "b": 4.896, "c": 4.697}, "sites": [["Fe", "2a", 0, 0.0486, 0], ["As", "2a", 0, 0.6416, 0.434], ["O", "2a", 0, 0.3301, 0.2977], ["O", "2a", 0, 0.6891, 0.7845], ["O", "4b", 0.2222, 0.8299, 0.2867]], "relaxed_in": "r²SCAN+U (U = 2.5 eV on Fe)", "starting_structure": "a calculated one from the Alexandria database"}, "ground_state": {"method": "r²SCAN+U", "program": "dft", "energy_above_hull_meV_per_atom": 51}, "notes_on_the_results": {"notes": ["By their coarse meshes of k-points, the list's energies can be several meV off.", "The crystal lies 51 meV per atom above another structure of this formula, one from our own calculations in space group Pbcn.", "Another structure of this formula, a measured one (COD 1544550) in space group P2_1/c, lies 49 meV per atom below the crystal.", "Spins are opposed in all of the Fe–Fe pairs at 3.76 Å and in none at 4.70 Å. The spins form alternating (210) layers, 2.5 Å apart.", "This is the lowest state found from 11 collinear starts. The list's distances and energies, per Fe, are from rougher runs with fewer k-points, on the structure relaxed from parallel spins. With the two compared states relaxed and with the full k-points, this state lies 67 meV per Fe below parallel spins. The list leaves out further states, from −40 up."]}}